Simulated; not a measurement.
{"material": "amorphous Zn₀.₉Ta₀.₁O₀.₇N₀.₃ on GaN", "family": "amorphous insulators on GaN and silicon carbide", "design": {"channel": "GaN", "host": "Zn", "guest": "Ta", "share": 0.1, "nitrogen": 0.3}, "what": "band alignment of amorphous Zn₀.₉Ta₀.₁O₀.₇N₀.₃ on GaN(0001)", "method": "The line-up is the mean of 10 stacks in r²SCAN, and the insulator's edges are the median of 6 vibrating cells in dielectric-dependent PBE0. All were quenched with the learned potential PET-MAD. The channel's edges are HSE06's, with spin–orbit coupling. The code is our DFT code, but for the channel's lattice and spin–orbit shift and the permittivity, which are VASP's. The interfaces are abrupt, with no interlayer. A stack has a gap if r²SCAN gives it over 0.3 eV at its one k-point. The others are averaged in, and the barriers are unsound if they are the majority. The optical permittivity is from r²SCAN in VASP.", "check_against_measurements": {"summary": "Barriers for holes were compared with 18 photoemission values from three groups, mostly of simple oxides on GaN. A change of insulator within one group's values was 0.63 eV off, against 1.03 eV for predicting no change, but among the metal oxides alone it was hardly better than predicting no change. Barriers for electrons failed the same check (1.6 eV off, no better than no change), and oxynitrides, the interface's own dipole and the other properties are unchecked.", "properties": {"barrier for holes": {"bar": "missed, with an error in a change of 0.63 eV, where 0.5 was allowed and predicting no change gives 1.03", "least_change_taken_as_resolved": "0.65 eV"}}, "failed": {"barrier for electrons": "an error in a change of 1.63 eV, against a bar of 0.50 and 1.60 for predicting no change"}}, "known_limit": "Against 12 measured cases on GaN and SiC, ten of this method's conduction edges were within about 0.8 eV, as often high as low. MgO's was about 3 eV too low, and that of an oxide of Al and Ti 1.5 eV too high. So a change in the barrier for electrons between insulators was no better than predicting none.", "caveats": ["By our own rule, a cell is partly crystallised if its cations' strongest Bragg peak is over half a perfect crystal's. Glassy ones have 0.15 to 0.4 of it, and some lie between.", "The hybrid's gaps of these glasses can miss those of real films by about 2 eV either way. Silica's is 9.9 eV against a measured 8.9 (Afanas'ev and Stesmans, 2000), and MgO's barriers on GaN are 2.3 eV for holes and 0.1 for electrons, against a measured 1.2 and 2.8 (Supardan and colleagues, 2019)."], "against_photoemission": "This very pair wasn't compared. In the check's ZnO on GaN, the barrier for holes is 0.71 eV below one group's measured value. Nitrogen moves the valence edge, and this design may miss by another amount.", "percent_of_stacks_with_a_gap": 90.0, "channel_gap_ev": 3.154, "values": {"electron_barrier_ev": -0.583, "hole_barrier_ev": 0.027, "insulator_gap_ev": 2.599, "density_g_cm3": 5.722, "optical_permittivity": 4.759}, "standard_errors_of_sampling": {"electron_barrier_ev": 0.117, "hole_barrier_ev": 0.12, "insulator_gap_ev": 0.037, "density_g_cm3": 0.067, "optical_permittivity": 0.047}, "partly_crystallised_but_counted_with_the_rest": {"stacks": "0 of 10", "cells_of_the_glass": "0 of 6"}, "definitions": "The barrier for holes is the channel's valence edge less the insulator's, and that for electrons is the insulator's conduction edge less the channel's. By our own rule, the glass's valence edge passes over one filled level for every 20 anions, which in oxides usually puts it 0.2 to 0.7 eV under the highest, and with nitrogen can put it further. Its conduction edge passes over up to as many empty levels that are spread over fewer than ten atoms.", "run_times": ["r²SCAN and HSE06 on the channel's crystal in our DFT code (4 atoms): 11 s on 16 vCPUs (Intel Xeon).", "melt, quench and vibrations of the glass with PET-MAD, 6 runs (140 atoms): 3,930 to 4,071 s each on 4 vCPUs (AMD EPYC).", "r²SCAN relaxation of the glass in our DFT code, 6 runs (140 atoms): 336 to 2,081 s each on 16 vCPUs (AMD EPYC, Intel Xeon).", "levels of the glass in our DFT code, once with HSE06 and twice with dielectric-dependent PBE0, 6 runs (140 atoms): 704 to 1,153 s each on 16 vCPUs (AMD EPYC).", "melt and quench of the insulator on the channel with PET-MAD, 10 runs (316 atoms): 930 to 1,971 s each on 16 vCPUs (AMD EPYC, Intel Xeon).", "r²SCAN relaxation of the stack in our DFT code, 10 runs (406 atoms): 478 to 844 s each on 16 vCPUs (AMD EPYC, Intel Xeon)."]}